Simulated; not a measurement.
{"formula": "BaZr(PO4)2", "space_group": "C2/m", "property": "electronic permittivity and Born charges", "method": {"name": "HSE06 perturbation theory, with the ions held, on the structure from r²SCAN", "program": "dft", "known_error": "In our tests of HSE06 on 19 crystals without moments, the electronic permittivity was typically 2% from the measured one, and at worst 35% too low."}, "notes": ["The indices and the reflectance, at normal incidence, hold well below the gap and above the vibrations, and the polarisability is by Clausius and Mossotti's relation. A single permittivity is a mean over directions, and the single index and the reflectance follow from the mean electronic permittivity. The principal indices are listed lowest first, and the birefringence is their spread.", "Tensors have x along a and y in the plane of a and b, and a Born tensor is that of the atom at its site's listed position, with a row for each direction of the field. An element's sites are numbered in the structure's order.", "The structure's stability wasn't tested in HSE06.", "The remaining notes are on the crystal's structure and ground state.", "The gap in r²SCAN is typically 20 to 30% too narrow, by our tests."], "structure": {"cell": {"a": 8.564, "b": 5.334, "c": 7.911, "beta": 93.41}, "sites": [["Ba", "2a", 0, 0, 0], ["Zr", "2c", 0, 0, 0.5], ["P", "4i", 0.3638, 0, 0.7209], ["O", "4i", 0.2287, 0, 0.5846], ["O", "4i", 0.3125, 0, 0.9003], ["O", "8j", 0.0351, 0.2645, 0.3093]], "relaxed_in": "r²SCAN", "starting_structure": "a calculated one from the Materials Project"}, "values": {"electronic_permittivity": 2.78, "refractive_index": 1.67, "principal_refractive_indices": [1.657, 1.664, 1.681], "birefringence": 0.023, "reflectance_below_the_gap": 0.063, "electronic_polarisability_Å3_per_formula_unit": 16.0, "electronic_permittivity_tensor": [[2.79, 0, 0.04], [0, 2.77, 0], [0.04, 0, 2.78]], "born_charges_e": [{"site": "Ba", "mean": 2.71, "tensor": [[2.5, 0, 0.1], [0, 2.49, 0], [-0.15, 0, 3.14]]}, {"site": "Zr", "mean": 5.3, "tensor": [[5.76, 0, -0.65], [0, 5.2, 0], [0.75, 0, 4.94]]}, {"site": "P", "mean": 3.93, "tensor": [[3.99, 0, 0.55], [0, 4.23, 0], [-0.2, 0, 3.57]]}, {"site": "O1", "mean": -2.06, "tensor": [[-3.38, 0, -1.3], [0, -1.13, 0], [-1.11, 0, -1.68]]}, {"site": "O2", "mean": -1.71, "tensor": [[-1.62, 0, 0.2], [0, -1.39, 0], [0.46, 0, -2.12]]}, {"site": "O3", "mean": -2.08, "tensor": [[-1.56, -0.93, 0.41], [-0.89, -2.78, 0.8], [0.27, 0.52, -1.91]]}]}, "ground_state": {"method": "r²SCAN", "program": "dft", "energy_above_hull_meV_per_atom": 0, "magnetic_order": "none"}, "run_times": {"this_property": ["HSE06 single point (12 atoms, 18 k-points): 7 s on 16 vCPUs (AMD EPYC).", "HSE06 DFPT permittivity and Born charges with their ground state (12 atoms, 18 k-points, 32-point k-mesh for the field's response in a reduced basis, 18-point k-mesh for the exact exchange in that response): 18 min on 16 vCPUs (AMD EPYC).", "Together these used 4.8 vCPU-hours."]}}